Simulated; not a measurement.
{"series": "On amorphous AlOF, MCl₄ hands one Cl to one Al atom, and leaves with one of the surface's halogen atoms", "what_changes": "the central atom M", "about": "These values are gathered from the members' own records, and the series may have further members that aren't given here. A pair of members is compared in the methods that have both. The methods disagree on it if two put it in opposite orders, each by more than any stated margin, and it's otherwise too close to tell if one is within that margin. Signs are counted likewise. A percentage is null where the mean size is within the margin. Agreement between methods doesn't show that they're right.", "quantities": [{"quantity": "the barrier from the lowest earlier minimum on the surface to the saddle, in eV", "methods_and_checks": ["A model of a step in thermal atomic layer etching. Materials and reagents are varied systematically, so this pair needn't be a known or workable etch. A star marks what is bound to the surface. Each gas is the one written molecule, though some would condense or form dimers, as those of Al and Ga do strongly. Plane-wave PAW DFT on slabs in the DFT code, with no zero-point terms. A learned potential proposed the structures, r²SCAN+rVV10 converged them, and any other method is a single point on those. This sort missed our check against the temperatures at which chlorosilanes begin to exchange Cl for F on fluoride powders, which tests only an order. Over 14 cases, the path's highest point over the free reagent in r²SCAN+rVV10 put 16 of 22 like pairs (73%) in the measured order, where the mark was 75% and chance gives 50%. No other reagent or sort of surface was tested. Si(CH₃)₄, which doesn't react, lay above SiCl₄ on 5 of the 5 fluorides that have both values, where the mark was 5 of 6. No single step's measured barrier was found. RPBE has no dispersion term, so can put a state that dispersion binds, as it does a large adsorbed molecule, far too high. The methods' agreement is therefore also counted without it. A search with twice the effort and another seed led DFT to a highest saddle or a product over 0.1 eV lower in 8 of 28 repeated cases (by up to 1.19 eV), and to another sort of outcome in 3. On bare oxides alone, it found a lower one in 4 of 7. "], "members": [{"member": "C", "note": "F* + CCl₄ → Cl* + CFCl₃. C goes to a terminal F that isn't bonded to that Al atom. On its way CCl₃ is held as a cation, with a Bader charge of +0.9. The path starts after a move of one of the surface's F, whose barrier is unknown. No path was converged up to one of its minima, so a higher saddle may lie there. Its starting surface lies 0.2 eV above its lowest form. Its own record lists a doubt.", "r²SCAN+rVV10": 1.11, "HSE06-D3(BJ)": 1.36, "rev-vdW-DF2": 1.17, "RPBE": 1.41}, {"member": "Ge", "note": "No reliable value was found."}, {"member": "Si", "note": "No reliable value was found."}, {"member": "Sn", "note": "F* + SnCl₄ → Cl* + SnFCl₃. Sn goes to a bridging F of the same Al atom. In r²SCAN+rVV10 this path's own products lie 0.6 eV above the saddle. No path was converged up to one of its minima, so a higher saddle may lie there. Its starting surface lies 0.2 eV above its lowest form. Its own record lists a doubt. It counts from the gas bound at another site.", "r²SCAN+rVV10": 1.4, "HSE06-D3(BJ)": 1.37, "rev-vdW-DF2": 1.33, "RPBE": 1.35, "ωB97M-V": 1.31}, {"member": "Ti", "note": "F* + TiCl₄ → Cl* + TiFCl₃. Ti goes to a terminal F that isn't bonded to that Al atom. The Ti–F bond is already made at the path's start, and its forming may have a barrier. In r²SCAN+rVV10 this path's own products lie 1.1 eV above the saddle. DFT also followed a path whose top lies 0.16 eV lower. Its path ends far above the lowest product."}], "agreement": {"margin": 0.03, "all methods but RPBE": {"on_each_member's_sign": {"agree": 2, "disagree": 0}, "on_each_pair's_order": {"agree": 0, "disagree": 0, "too_close_to_tell": 1}}, "all methods": {"on_each_member's_sign": {"agree": 2, "disagree": 0}, "on_each_pair's_order": {"agree": 0, "disagree": 1}}, "HSE06-D3(BJ) against r²SCAN+rVV10": {"on_each_member's_sign": {"agree": 2, "disagree": 0}, "on_each_pair's_order": {"agree": 0, "disagree": 0, "too_close_to_tell": 1}, "mean_difference": 0.11, "mean_absolute_difference_as_percent_of_the_mean_size": 11.2, "mean_absolute_difference_in_changes_between_members_as_percent_of_their_mean_size": 96.6}, "rev-vdW-DF2 against r²SCAN+rVV10": {"on_each_member's_sign": {"agree": 2, "disagree": 0}, "on_each_pair's_order": {"agree": 1, "disagree": 0}, "mean_difference": -0.005, "mean_absolute_difference_as_percent_of_the_mean_size": 5.2, "mean_absolute_difference_in_changes_between_members_as_percent_of_their_mean_size": 44.8}, "RPBE against r²SCAN+rVV10": {"on_each_member's_sign": {"agree": 2, "disagree": 0}, "on_each_pair's_order": {"agree": 0, "disagree": 1}, "mean_difference": 0.125, "mean_absolute_difference_as_percent_of_the_mean_size": 13.9, "mean_absolute_difference_in_changes_between_members_as_percent_of_their_mean_size": 120.7}}}, {"quantity": "the largest rise on the whole way from the reactants to the products, any desorption included, in eV", "methods_and_checks": ["A model of a step in thermal atomic layer etching. Materials and reagents are varied systematically, so this pair needn't be a known or workable etch. A star marks what is bound to the surface. Each gas is the one written molecule, though some would condense or form dimers, as those of Al and Ga do strongly. Plane-wave PAW DFT on slabs in the DFT code, with no zero-point terms. A learned potential proposed the structures, r²SCAN+rVV10 converged them, and any other method is a single point on those. This sort missed our check against the temperatures at which chlorosilanes begin to exchange Cl for F on fluoride powders, which tests only an order. Over 14 cases, the path's highest point over the free reagent in r²SCAN+rVV10 put 16 of 22 like pairs (73%) in the measured order, where the mark was 75% and chance gives 50%. No other reagent or sort of surface was tested. Si(CH₃)₄, which doesn't react, lay above SiCl₄ on 5 of the 5 fluorides that have both values, where the mark was 5 of 6. No single step's measured barrier was found. RPBE has no dispersion term, so can put a state that dispersion binds, as it does a large adsorbed molecule, far too high. The methods' agreement is therefore also counted without it. A search with twice the effort and another seed led DFT to a highest saddle or a product over 0.1 eV lower in 8 of 28 repeated cases (by up to 1.19 eV), and to another sort of outcome in 3. On bare oxides alone, it found a lower one in 4 of 7. "], "members": [{"member": "C", "note": "F* + CCl₄ → Cl* + CFCl₃. C goes to a terminal F that isn't bonded to that Al atom. On its way CCl₃ is held as a cation, with a Bader charge of +0.9. The path starts after a move of one of the surface's F, whose barrier is unknown. No path was converged up to one of its minima, so a higher saddle may lie there. A rearrangement probably hides the desorption's cost, so it may be far too low. Its starting surface lies 0.2 eV above its lowest form. Its own record lists a doubt.", "r²SCAN+rVV10": 1.11, "HSE06-D3(BJ)": 1.36, "rev-vdW-DF2": 1.17, "RPBE": 1.73}, {"member": "Ge", "note": "No reliable value was found."}, {"member": "Si", "note": "No reliable value was found."}, {"member": "Sn", "note": "F* + SnCl₄ → Cl* + SnFCl₃. Sn goes to a bridging F of the same Al atom. In r²SCAN+rVV10 this path's own products lie 0.6 eV above the saddle. No path was converged up to one of its minima, so a higher saddle may lie there. Its starting surface lies 0.2 eV above its lowest form. Its own record lists a doubt. It counts from the gas bound at another site.", "r²SCAN+rVV10": 2.04, "HSE06-D3(BJ)": 2.02, "rev-vdW-DF2": 1.74, "RPBE": 1.43, "ωB97M-V": 1.96}, {"member": "Ti", "note": "F* + TiCl₄ → Cl* + TiFCl₃. Ti goes to a terminal F that isn't bonded to that Al atom. The Ti–F bond is already made at the path's start, and its forming may have a barrier. In r²SCAN+rVV10 this path's own products lie 1.1 eV above the saddle. DFT also followed a path whose top lies 0.16 eV lower. Its path ends far above the lowest product."}], "agreement": {"margin": 0.03, "all methods but RPBE": {"on_each_member's_sign": {"agree": 2, "disagree": 0}, "on_each_pair's_order": {"agree": 1, "disagree": 0}}, "all methods": {"on_each_member's_sign": {"agree": 2, "disagree": 0}, "on_each_pair's_order": {"agree": 0, "disagree": 1}}, "HSE06-D3(BJ) against r²SCAN+rVV10": {"on_each_member's_sign": {"agree": 2, "disagree": 0}, "on_each_pair's_order": {"agree": 1, "disagree": 0}, "mean_difference": 0.115, "mean_absolute_difference_as_percent_of_the_mean_size": 8.6, "mean_absolute_difference_in_changes_between_members_as_percent_of_their_mean_size": 29.0}, "rev-vdW-DF2 against r²SCAN+rVV10": {"on_each_member's_sign": {"agree": 2, "disagree": 0}, "on_each_pair's_order": {"agree": 1, "disagree": 0}, "mean_difference": -0.12, "mean_absolute_difference_as_percent_of_the_mean_size": 11.4, "mean_absolute_difference_in_changes_between_members_as_percent_of_their_mean_size": 38.7}, "RPBE against r²SCAN+rVV10": {"on_each_member's_sign": {"agree": 2, "disagree": 0}, "on_each_pair's_order": {"agree": 0, "disagree": 1}, "mean_difference": 0.005, "mean_absolute_difference_as_percent_of_the_mean_size": 39.0, "mean_absolute_difference_in_changes_between_members_as_percent_of_their_mean_size": 132.3}}}, {"quantity": "the saddle's energy from the gas, in eV", "methods_and_checks": ["A model of a step in thermal atomic layer etching. Materials and reagents are varied systematically, so this pair needn't be a known or workable etch. A star marks what is bound to the surface. Each gas is the one written molecule, though some would condense or form dimers, as those of Al and Ga do strongly. Plane-wave PAW DFT on slabs in the DFT code, with no zero-point terms. A learned potential proposed the structures, r²SCAN+rVV10 converged them, and any other method is a single point on those. This sort missed our check against the temperatures at which chlorosilanes begin to exchange Cl for F on fluoride powders, which tests only an order. Over 14 cases, the path's highest point over the free reagent in r²SCAN+rVV10 put 16 of 22 like pairs (73%) in the measured order, where the mark was 75% and chance gives 50%. No other reagent or sort of surface was tested. Si(CH₃)₄, which doesn't react, lay above SiCl₄ on 5 of the 5 fluorides that have both values, where the mark was 5 of 6. No single step's measured barrier was found. RPBE has no dispersion term, so can put a state that dispersion binds, as it does a large adsorbed molecule, far too high. The methods' agreement is therefore also counted without it. A search with twice the effort and another seed led DFT to a highest saddle or a product over 0.1 eV lower in 8 of 28 repeated cases (by up to 1.19 eV), and to another sort of outcome in 3. On bare oxides alone, it found a lower one in 4 of 7. "], "members": [{"member": "C", "note": "F* + CCl₄ → Cl* + CFCl₃. C goes to a terminal F that isn't bonded to that Al atom. On its way CCl₃ is held as a cation, with a Bader charge of +0.9. The path starts after a move of one of the surface's F, whose barrier is unknown. No path was converged up to one of its minima, so a higher saddle may lie there. Its starting surface lies 0.2 eV above its lowest form. Its own record lists a doubt.", "r²SCAN+rVV10": 0.55, "HSE06-D3(BJ)": 0.79, "rev-vdW-DF2": 0.73, "RPBE": 1.73}, {"member": "Ge", "note": "F* + GeCl₄ → Cl* + GeFCl₃. Ge goes to a bridging F of the same Al atom. Its starting surface lies 0.2 eV above its lowest form. Its own record lists a doubt.", "r²SCAN+rVV10": 0.37, "HSE06-D3(BJ)": 0.39, "rev-vdW-DF2": 0.52, "RPBE": 1.81, "ωB97M-V": 0.36}, {"member": "Si", "note": "F* + SiCl₄ → Cl* + SiFCl₃. Si goes to a bridging F of the same Al atom. Its starting surface lies 0.2 eV above its lowest form. Its own record lists a doubt.", "r²SCAN+rVV10": 0.44, "HSE06-D3(BJ)": 0.4, "rev-vdW-DF2": 0.58, "RPBE": 1.88, "ωB97M-V": 0.37}, {"member": "Sn", "note": "F* + SnCl₄ → Cl* + SnFCl₃. Sn goes to a bridging F of the same Al atom. In r²SCAN+rVV10 this path's own products lie 0.6 eV above the saddle. No path was converged up to one of its minima, so a higher saddle may lie there. Its starting surface lies 0.2 eV above its lowest form. Its own record lists a doubt.", "r²SCAN+rVV10": 0.02, "HSE06-D3(BJ)": -0.03, "rev-vdW-DF2": 0.24, "RPBE": 1.43, "ωB97M-V": -0.01}, {"member": "Ti", "note": "F* + TiCl₄ → Cl* + TiFCl₃. Ti goes to a terminal F that isn't bonded to that Al atom. The Ti–F bond is already made at the path's start, and its forming may have a barrier. In r²SCAN+rVV10 this path's own products lie 1.1 eV above the saddle. DFT also followed a path whose top lies 0.16 eV lower. Its path ends far above the lowest product."}], "agreement": {"margin": 0.03, "all methods but RPBE": {"on_each_member's_sign": {"agree": 3, "disagree": 0, "too_close_to_tell": 1}, "on_each_pair's_order": {"agree": 5, "disagree": 0, "too_close_to_tell": 1}}, "all methods": {"on_each_member's_sign": {"agree": 3, "disagree": 0, "too_close_to_tell": 1}, "on_each_pair's_order": {"agree": 3, "disagree": 2, "too_close_to_tell": 1}}, "HSE06-D3(BJ) against r²SCAN+rVV10": {"on_each_member's_sign": {"agree": 3, "disagree": 0, "too_close_to_tell": 1}, "on_each_pair's_order": {"agree": 5, "disagree": 0, "too_close_to_tell": 1}, "mean_difference": 0.0425, "mean_absolute_difference_as_percent_of_the_mean_size": 25.4, "mean_absolute_difference_in_changes_between_members_as_percent_of_their_mean_size": 56.0}, "rev-vdW-DF2 against r²SCAN+rVV10": {"on_each_member's_sign": {"agree": 3, "disagree": 0, "too_close_to_tell": 1}, "on_each_pair's_order": {"agree": 6, "disagree": 0}, "mean_difference": 0.172, "mean_absolute_difference_as_percent_of_the_mean_size": 50.0, "mean_absolute_difference_in_changes_between_members_as_percent_of_their_mean_size": 16.3}, "ωB97M-V against r²SCAN+rVV10": {"on_each_member's_sign": {"agree": 2, "disagree": 0, "too_close_to_tell": 1}, "on_each_pair's_order": {"agree": 2, "disagree": 0, "too_close_to_tell": 1}, "mean_difference": -0.0367, "mean_absolute_difference_as_percent_of_the_mean_size": 13.3, "mean_absolute_difference_in_changes_between_members_as_percent_of_their_mean_size": 14.3}, "RPBE against r²SCAN+rVV10": {"on_each_member's_sign": {"agree": 3, "disagree": 0, "too_close_to_tell": 1}, "on_each_pair's_order": {"agree": 4, "disagree": 2}, "mean_difference": 1.37, "mean_absolute_difference_as_percent_of_the_mean_size": 396.4, "mean_absolute_difference_in_changes_between_members_as_percent_of_their_mean_size": 48.8}}}, {"quantity": "the adsorption energy, in eV", "methods_and_checks": ["A model of a step in thermal atomic layer etching. Materials and reagents are varied systematically, so this pair needn't be a known or workable etch. A star marks what is bound to the surface. Each gas is the one written molecule, though some would condense or form dimers, as those of Al and Ga do strongly. Plane-wave PAW DFT on slabs in the DFT code, with no zero-point terms. A learned potential proposed the structures, r²SCAN+rVV10 converged them, and any other method is a single point on those. This sort missed our check against the temperatures at which chlorosilanes begin to exchange Cl for F on fluoride powders, which tests only an order. Over 14 cases, the path's highest point over the free reagent in r²SCAN+rVV10 put 16 of 22 like pairs (73%) in the measured order, where the mark was 75% and chance gives 50%. No other reagent or sort of surface was tested. Si(CH₃)₄, which doesn't react, lay above SiCl₄ on 5 of the 5 fluorides that have both values, where the mark was 5 of 6. No single step's measured barrier was found. RPBE has no dispersion term, so can put a state that dispersion binds, as it does a large adsorbed molecule, far too high. The methods' agreement is therefore also counted without it. A search with twice the effort and another seed led DFT to a highest saddle or a product over 0.1 eV lower in 8 of 28 repeated cases (by up to 1.19 eV), and to another sort of outcome in 3. On bare oxides alone, it found a lower one in 4 of 7. "], "members": [{"member": "C", "note": "F* + CCl₄ → Cl* + CFCl₃. Its starting surface lies 0.2 eV above its lowest form. Its own record lists a doubt.", "r²SCAN+rVV10": -0.56, "HSE06-D3(BJ)": -0.56, "rev-vdW-DF2": -0.44, "RPBE": 0.31}, {"member": "Ge", "note": "No reliable value was found."}, {"member": "Si", "note": "No reliable value was found."}, {"member": "Sn", "note": "F* + SnCl₄ → Cl* + SnFCl₃. The gas is bound as an adduct, by its Sn to the surface's O. Its starting surface lies 0.2 eV above its lowest form. Its own record lists a doubt.", "r²SCAN+rVV10": -1.38, "HSE06-D3(BJ)": -1.4, "rev-vdW-DF2": -1.09, "RPBE": 0.08, "ωB97M-V": -1.32}, {"member": "Ti", "note": "F* + TiCl₄ → Cl* + TiFCl₃. The gas is bound as an adduct, by its Ti to the surface's O. Its starting surface lies 0.2 eV above its lowest form. Its own record lists a doubt.", "r²SCAN+rVV10": -1.53, "HSE06-D3(BJ)": -1.65, "rev-vdW-DF2": -1.24, "RPBE": -0.09, "ωB97M-V": -1.54}], "agreement": {"margin": 0.03, "all methods but RPBE": {"on_each_member's_sign": {"agree": 3, "disagree": 0}, "on_each_pair's_order": {"agree": 3, "disagree": 0}}, "all methods": {"on_each_member's_sign": {"agree": 1, "disagree": 2}, "on_each_pair's_order": {"agree": 3, "disagree": 0}}, "HSE06-D3(BJ) against r²SCAN+rVV10": {"on_each_member's_sign": {"agree": 3, "disagree": 0}, "on_each_pair's_order": {"agree": 3, "disagree": 0}, "mean_difference": -0.0467, "mean_absolute_difference_as_percent_of_the_mean_size": 4.0, "mean_absolute_difference_in_changes_between_members_as_percent_of_their_mean_size": 12.4}, "rev-vdW-DF2 against r²SCAN+rVV10": {"on_each_member's_sign": {"agree": 3, "disagree": 0}, "on_each_pair's_order": {"agree": 3, "disagree": 0}, "mean_difference": 0.233, "mean_absolute_difference_as_percent_of_the_mean_size": 20.2, "mean_absolute_difference_in_changes_between_members_as_percent_of_their_mean_size": 17.5}, "ωB97M-V against r²SCAN+rVV10": {"on_each_member's_sign": {"agree": 2, "disagree": 0}, "on_each_pair's_order": {"agree": 1, "disagree": 0}, "mean_difference": 0.025, "mean_absolute_difference_as_percent_of_the_mean_size": 2.4, "mean_absolute_difference_in_changes_between_members_as_percent_of_their_mean_size": 46.7}, "RPBE against r²SCAN+rVV10": {"on_each_member's_sign": {"agree": 1, "disagree": 2}, "on_each_pair's_order": {"agree": 3, "disagree": 0}, "mean_difference": 1.26, "mean_absolute_difference_as_percent_of_the_mean_size": 108.6, "mean_absolute_difference_in_changes_between_members_as_percent_of_their_mean_size": 60.8}}}, {"quantity": "the reaction energy, in eV", "methods_and_checks": ["A model of a step in thermal atomic layer etching. Materials and reagents are varied systematically, so this pair needn't be a known or workable etch. A star marks what is bound to the surface. Each gas is the one written molecule, though some would condense or form dimers, as those of Al and Ga do strongly. Plane-wave PAW DFT on slabs in the DFT code, with no zero-point terms. A learned potential proposed the structures, r²SCAN+rVV10 converged them, and any other method is a single point on those. This sort missed our check against the temperatures at which chlorosilanes begin to exchange Cl for F on fluoride powders, which tests only an order. Over 14 cases, the path's highest point over the free reagent in r²SCAN+rVV10 put 16 of 22 like pairs (73%) in the measured order, where the mark was 75% and chance gives 50%. No other reagent or sort of surface was tested. Si(CH₃)₄, which doesn't react, lay above SiCl₄ on 5 of the 5 fluorides that have both values, where the mark was 5 of 6. No single step's measured barrier was found. RPBE has no dispersion term, so can put a state that dispersion binds, as it does a large adsorbed molecule, far too high. The methods' agreement is therefore also counted without it. A search with twice the effort and another seed led DFT to a highest saddle or a product over 0.1 eV lower in 8 of 28 repeated cases (by up to 1.19 eV), and to another sort of outcome in 3. On bare oxides alone, it found a lower one in 4 of 7. "], "members": [{"member": "C", "note": "F* + CCl₄ → Cl* + CFCl₃. The surfaces before and after are each in the lowest form that was found with the ligand on that atom, and not the path's own. In that form, 1 of the surface's own O has changed site. That state's energy includes this, on which the methods can differ much. Any moves count from a rebuilt surface, 0.21 eV below the prepared one in r²SCAN+rVV10, in which the Al atom has 4 F and 2 O as neighbours. An O and an F have also traded sites about 5 Å from that atom, which gives 0.05 eV of that gain. Its own record lists a doubt.", "r²SCAN+rVV10": 0.02, "rev-vdW-DF2": 0.16, "RPBE": 0.18, "HSE06-D3(BJ)": -0.01, "ωB97M-V": 0.06}, {"member": "Ge", "note": "F* + GeCl₄ → Cl* + GeFCl₃. The surfaces before and after are each in the lowest form that was found with the ligand on that atom, and not the path's own. In that form, 1 of the surface's own O has changed site. That state's energy includes this, on which the methods can differ much. Any moves count from a rebuilt surface, 0.21 eV below the prepared one in r²SCAN+rVV10, in which the Al atom has 4 F and 2 O as neighbours. An O and an F have also traded sites about 5 Å from that atom, which gives 0.05 eV of that gain. Its own record lists a doubt.", "r²SCAN+rVV10": 0.36, "rev-vdW-DF2": 0.44, "RPBE": 0.49, "HSE06-D3(BJ)": 0.35, "ωB97M-V": 0.37}, {"member": "Si", "note": "F* + SiCl₄ → Cl* + SiFCl₃. The surfaces before and after are each in the lowest form that was found with the ligand on that atom, and not the path's own. In that form, 1 of the surface's own O has changed site. That state's energy includes this, on which the methods can differ much. Any moves count from a rebuilt surface, 0.21 eV below the prepared one in r²SCAN+rVV10, in which the Al atom has 4 F and 2 O as neighbours. An O and an F have also traded sites about 5 Å from that atom, which gives 0.05 eV of that gain. Its own record lists a doubt.", "r²SCAN+rVV10": -0.26, "rev-vdW-DF2": -0.15, "RPBE": -0.06, "HSE06-D3(BJ)": -0.26, "ωB97M-V": -0.25}, {"member": "Sn", "note": "F* + SnCl₄ → Cl* + SnFCl₃. The surfaces before and after are each in the lowest form that was found with the ligand on that atom, and not the path's own. In that form, 1 of the surface's own O has changed site. That state's energy includes this, on which the methods can differ much. Any moves count from a rebuilt surface, 0.21 eV below the prepared one in r²SCAN+rVV10, in which the Al atom has 4 F and 2 O as neighbours. An O and an F have also traded sites about 5 Å from that atom, which gives 0.05 eV of that gain. Its own record lists a doubt.", "r²SCAN+rVV10": 0.61, "rev-vdW-DF2": 0.66, "RPBE": 0.7, "HSE06-D3(BJ)": 0.61, "ωB97M-V": 0.63}, {"member": "Ti", "note": "F* + TiCl₄ → Cl* + TiFCl₃. The surfaces before and after are each in the lowest form that was found with the ligand on that atom, and not the path's own. In that form, 1 of the surface's own O has changed site. That state's energy includes this, on which the methods can differ much. Any moves count from a rebuilt surface, 0.21 eV below the prepared one in r²SCAN+rVV10, in which the Al atom has 4 F and 2 O as neighbours. An O and an F have also traded sites about 5 Å from that atom, which gives 0.05 eV of that gain. Its own record lists a doubt.", "r²SCAN+rVV10": 0.07, "rev-vdW-DF2": 0.12, "RPBE": 0.15, "HSE06-D3(BJ)": 0.04, "ωB97M-V": 0.04}], "agreement": {"margin": 0.03, "all methods but RPBE": {"on_each_member's_sign": {"agree": 4, "disagree": 0, "too_close_to_tell": 1}, "on_each_pair's_order": {"agree": 9, "disagree": 1}}, "all methods": {"on_each_member's_sign": {"agree": 4, "disagree": 0, "too_close_to_tell": 1}, "on_each_pair's_order": {"agree": 9, "disagree": 1}}, "rev-vdW-DF2 against r²SCAN+rVV10": {"on_each_member's_sign": {"agree": 4, "disagree": 0, "too_close_to_tell": 1}, "on_each_pair's_order": {"agree": 9, "disagree": 1}, "mean_difference": 0.086, "mean_absolute_difference_as_percent_of_the_mean_size": 32.6, "mean_absolute_difference_in_changes_between_members_as_percent_of_their_mean_size": 11.5}, "HSE06-D3(BJ) against r²SCAN+rVV10": {"on_each_member's_sign": {"agree": 4, "disagree": 0, "too_close_to_tell": 1}, "on_each_pair's_order": {"agree": 10, "disagree": 0}, "mean_difference": -0.014, "mean_absolute_difference_as_percent_of_the_mean_size": 5.3, "mean_absolute_difference_in_changes_between_members_as_percent_of_their_mean_size": 4.3}, "ωB97M-V against r²SCAN+rVV10": {"on_each_member's_sign": {"agree": 4, "disagree": 0, "too_close_to_tell": 1}, "on_each_pair's_order": {"agree": 9, "disagree": 0, "too_close_to_tell": 1}, "mean_difference": 0.01, "mean_absolute_difference_as_percent_of_the_mean_size": 8.3, "mean_absolute_difference_in_changes_between_members_as_percent_of_their_mean_size": 7.2}, "RPBE against r²SCAN+rVV10": {"on_each_member's_sign": {"agree": 4, "disagree": 0, "too_close_to_tell": 1}, "on_each_pair's_order": {"agree": 9, "disagree": 0, "too_close_to_tell": 1}, "mean_difference": 0.132, "mean_absolute_difference_as_percent_of_the_mean_size": 50.0, "mean_absolute_difference_in_changes_between_members_as_percent_of_their_mean_size": 14.9}}}]}